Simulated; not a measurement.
{"kind": "a ferroelectric domain wall's energy and its barrier to moving", "material": "Hf₀.₅Zr₀.₅O₂ (ordered, in planes that alternate along c)", "phase": "the polar orthorhombic phase (Pca2₁), with its long axis a, its polar and spacer layers of oxygen stacked along b, and its polar axis c. Its non-polar parent is taken as the cubic fluorite", "condition": "on its own relaxed lattice", "wall": "180° wall on (100), with the tetragonal pattern kept and the polar layers shifted by half a cell", "domains": "B is A under the operation (a,−b,−c) about a cation's site of the cubic fluorite. The tetragonal pattern is the oxygen columns' alternating shift along a.", "route": "As the wall moves, each oxygen stays within its own tetrahedron of cations.", "method": "Plane-wave PAW DFT at 0 K, with no applied field and no zero-point energy, in our DFT code, whose builds are named with the runs below. The main method is r²SCAN+rVV10, on whose forces the structures were relaxed. The periodic cell has 120 sites and two walls, and is 53 Å long. Its first two vectors are the single domain's, and its third was free. The two domains were joined at a plane and relaxed, from 1 start. The learned potential PET-MAD then relaxed 15 shaken or shifted copies of one wall, and DFT tried 1 of the other forms that it found. The step is a climbing elastic band of 7 images, on which one wall moves by 2.63 Å to its next like place, everywhere at once. PET-MAD relaxed 4 starting paths, and DFT 1 of them, with steps that the potential proposed. For those starts and steps, a rough term for long-range electric fields was added to the potential. All that was done again in r²SCAN and PBEsol, each from its own relaxed crystal. The values in LDA and HSE06 are single points on the main method's structures, stretched to each one's own lattice, which tend to agree better than separate relaxations would. Our DFT code's energies are on a 4×4×1 k-mesh through Γ, where the relaxations had it shifted, at a cutoff of 540 eV (510 in HSE06). Its search for lower electronic states was on for each of those points, which were closed shells, without spin. A real wall moves far more easily, by small nuclei and with the help of heat.", "numerical_checks": "In a few early wurtzites and PbTiO₃, VASP's wall energies and barriers on the same structures lay within 3% of these. In 19 walls a search three times as wide changed no energy by over 0.1%, and lowered no barrier by over 3.4 mJ/m² (7%). In short cells of 17 wurtzites and PbTiO₃ the RPA's wall energies lay 3 to 14% over r²SCAN's, and its barriers within 9%. In AgI, CuI and CuBr its energies were 25 to 290% higher, and its barriers up to 41%. In nine fluorites its energies lay within 3%, but for the Pbca wall's, which were about 10 mJ/m² (35 to 71%) lower, and its barriers were up to 54% higher. In longer cells GaN's values moved by under 1%, and the energy and barrier of PbTiO₃'s 90° wall by 1.5 and 11%.", "series": ["Domain walls in Hf₀.₅Zr₀.₅O₂ (ordered, in planes that alternate along c), on its own relaxed lattice, changing the wall", "The 180° wall on (100), with the tetragonal pattern kept and the polar layers shifted by half a cell, moving so that each oxygen stays within its own tetrahedron of cations, in bulk Hf₀.₅Zr₀.₅O₂ (ordered, in planes that alternate along c) that is strained across its polar axis, changing the biaxial strain", "The 180° wall on (100), with the tetragonal pattern kept and the polar layers shifted by half a cell, moving so that each oxygen stays within its own tetrahedron of cations, in crystals of the fluorite family on their own lattices, changing the crystal"], "lab_check": "No measured wall energy, barrier or binding energy was found for HfO₂ or ZrO₂, so these values are unchecked. Of the first twelve 180° walls calculated in Hf₀.₅Zr₀.₅O₂, the main method's lowest is the one that is locally Pbca, which is the one that has been imaged (PMC8814215). That is a weak test, since earlier calculations agree. A preprint's line scans find more La at two of HfO₂'s walls than in the domains (arXiv:2603.15041), and our mark, set beforehand, was that La paired with a vacancy binds by over 0.05 eV at more than half of the walls. It does so at four of the six that were calculated, one of them by only 0.07 eV, and the other two give no binding, since the vacancy hops. That too is weak, as it tests only a sign, and our rule for telling a hop was settled after those runs.", "doubts": ["Some of these results are doubtful; see the notes after them."], "wall_energy_mJ_per_m2": {"r²SCAN+rVV10": 434.1, "r²SCAN": 374.8, "PBEsol": 406.4, "LDA": 471.7, "HSE06": 362.1}, "barrier_to_one_step_mJ_per_m2": {"r²SCAN+rVV10": 6.2, "r²SCAN": 4.2, "LDA": 14.4}, "frame": "The wall lies in the xy plane, with the domain A above it and B below, and a step moves it upwards, so that B grows. From the non-polar parent, A's cations are shifted against its anions towards +x, and B's towards −x, and at a 90° wall both towards +z as well. A row is a line of atoms along x.", "in_r²SCAN+rVV10": {"single_domain": {"lattice_Å": {"a": 5.251, "b": 5.039, "c": 5.063}, "change_of_polarisation_as_the_wall_passes_by_Berry_phases_µC_per_cm2": 107.8}, "expansion_across_the_wall_pm": 12, "offset_of_A's_cation_lattice_from_B's_along_x_and_y_pm": [-18, 0], "rows_across_the_wall": {"columns": "element, height above the wall (Å), shift along x (Å) from the middle of its four cations in the cubic parent", "rows": ["O -6.5 0.010", "O -6.5 0.527", "O -3.9 0.022", "O -3.9 0.471", "O -1.2 -0.032", "O -1.2 0.360", "O 1.4 -0.379", "O 1.4 0.030", "O 4.0 -0.477", "O 4.0 -0.022", "O 6.6 -0.529", "O 6.6 -0.010"]}, "bonds_and_charges": {"about": "An ion's neighbours are the counter-ions within 1.27 times the mean of its three shortest bonds.", "in_a_domain": {"Hf": {"ions_by_number_of_neighbours": {"7": 2}, "shortest_mean_longest_bond_Å": [2.032, 2.144, 2.231], "least_and_most_Bader_charge": [2.73, 2.73]}, "Zr": {"ions_by_number_of_neighbours": {"7": 2}, "shortest_mean_longest_bond_Å": [2.032, 2.16, 2.248], "least_and_most_Bader_charge": [2.69, 2.69]}, "O": {"least_and_most_Bader_charge": [-1.36, -1.34]}}, "within_2.9_Å_of_the_wall": {"Hf": {"ions_by_number_of_neighbours": {"7": 3}, "shortest_mean_longest_bond_Å": [2.023, 2.155, 2.507], "least_and_most_Bader_charge": [2.73, 2.74]}, "Zr": {"ions_by_number_of_neighbours": {"7": 3}, "shortest_mean_longest_bond_Å": [2.028, 2.17, 2.493], "least_and_most_Bader_charge": [2.69, 2.7]}, "O": {"least_and_most_Bader_charge": [-1.38, -1.33]}}, "the_same_at_the_top_of_the_step": {"O": {"least_and_most_Bader_charge": [-1.38, -1.34]}, "Hf": {"ions_by_number_of_neighbours": {"6": 1, "7": 1}, "shortest_mean_longest_bond_Å": [2.028, 2.13, 2.32], "least_and_most_Bader_charge": [2.72, 2.73]}, "Zr": {"ions_by_number_of_neighbours": {"7": 2}, "shortest_mean_longest_bond_Å": [2.034, 2.167, 2.445], "least_and_most_Bader_charge": [2.69, 2.7]}}}, "step": {"wall's_area_in_the_cell_Å2": 25.5, "images'_energies_meV": [0, 5, 10, 5, 9, 7, 5, 4, 0], "share_of_the_step's_dipole_by_formal_charges": [0.0, 0.16, 0.36, 0.54, 0.46, 0.56, 0.71, 0.84, 1.0], "furthest_move": "O, by 0.53 Å", "order": "The cell's 2 moving rows go together."}}, "in_r²SCAN": {"lattice_Å": {"a": 5.266, "b": 5.051, "c": 5.078}, "change_of_polarisation_as_the_wall_passes_by_Berry_phases_µC_per_cm2": 103.7}, "in_PBEsol": {"lattice_Å": {"a": 5.242, "b": 5.034, "c": 5.056}, "change_of_polarisation_as_the_wall_passes_by_Berry_phases_µC_per_cm2": 108.8}, "band_edges": {"about": "On the k-mesh, with the potentials lined up in the middles of the domains.", "r²SCAN+rVV10": {"gap_of_a_single_domain_eV": 4.508, "gap_of_the_cell_with_walls_eV": 4.489, "shifts_of_its_valence_and_conduction_edges_eV": [0.0, -0.02]}, "HSE06": {"gap_of_a_single_domain_eV": 5.621, "gap_of_the_cell_with_walls_eV": 5.611, "shifts_of_its_valence_and_conduction_edges_eV": [0.0, -0.01]}}, "structure_in_r²SCAN+rVV10": {"about": "The atoms within 5.5 Å of the plane where the domains were joined, in Å.", "cell": [[5.063, 0.0, 0.0], [0.0, 5.039, 0.0], [0.001, 0.002, 52.745]], "atoms": ["Hf 0.046 0.077 -5.143", "Zr 2.597 2.445 -5.450", "O 1.795 4.085 -4.571", "O 4.298 4.066 -3.474", "O 1.325 1.418 -3.796", "O 3.870 1.430 -4.134", "Hf 0.010 2.435 -2.518", "Zr 2.586 0.049 -2.793", "O 1.639 3.565 -1.836", "O 4.134 3.580 -0.950", "O 1.203 1.162 -1.042", "O 3.785 1.168 -1.556", "Hf -0.105 0.059 0.124", "Zr 2.552 2.576 -0.127", "O 1.234 3.714 1.022", "O 3.744 3.678 1.544", "O 0.795 1.088 1.792", "O 3.365 1.031 0.905", "Hf -0.119 2.588 2.806", "Zr 2.443 -0.069 2.510", "O 1.130 3.939 3.799", "O 3.679 3.961 4.130", "O 0.665 1.544 4.524", "O 3.233 1.581 3.420", "Hf -0.111 -0.082 5.456", "Zr 2.430 2.591 5.142"]}, "notes_on_the_results": {"doubts": ["In PBEsol: The cell's two walls aren't alike, so the energy rests on their mean, while the step is one's.", "The functionals' separate relaxations may have ended in unlike forms of the wall, so part of their spread may come from the search.", "In PBEsol: The band didn't converge, so no barrier that rests on it is given.", "So flat a band is near the limit of its relaxation. "]}, "run_times": ["r²SCAN+rVV10 relaxation of the unit cell in our DFT code, with starts or steps proposed by the learned potential PET-MAD, and its Berry phases (12 atoms): 55 s on 8 vCPUs (AMD EPYC).", "r²SCAN+rVV10 relaxations and elastic bands of a clean wall in our DFT code, with starts or steps proposed by the learned potential PET-MAD and a rough term for long-range fields (120 atoms): 2,771 s on 16 vCPUs (AMD EPYC).", "r²SCAN+rVV10 single points in our DFT code, with a search for lower electronic states (120 atoms): 938 s on 16 vCPUs (AMD EPYC).", "LDA relaxation of the unit cell in our DFT code, with starts or steps proposed by the learned potential PET-MAD, and its Berry phases (12 atoms): 55 s on 8 vCPUs (AMD EPYC).", "LDA single points in our DFT code, with a search for lower electronic states (120 atoms): 173 s on 16 vCPUs (AMD EPYC).", "HSE06 relaxation of the unit cell in our DFT code, with starts or steps proposed by the learned potential PET-MAD (12 atoms): 60 s on 8 vCPUs (AMD EPYC).", "HSE06 single points in our DFT code, with a search for lower electronic states (120 atoms): 120 s on one H200.", "r²SCAN relaxation of the unit cell in our DFT code, with starts or steps proposed by the learned potential PET-MAD, and its Berry phases (12 atoms): 61 s on 8 vCPUs (AMD EPYC).", "r²SCAN relaxations and elastic bands of a clean wall in our DFT code, with starts or steps proposed by the learned potential PET-MAD and a rough term for long-range fields (120 atoms): 3,330 s on 16 vCPUs (AMD EPYC).", "r²SCAN single points in our DFT code, with a search for lower electronic states (120 atoms): 843 s on 16 vCPUs (AMD EPYC).", "PBEsol relaxation of the unit cell in our DFT code, with starts or steps proposed by the learned potential PET-MAD, and its Berry phases (12 atoms): 62 s on 8 vCPUs (AMD EPYC).", "PBEsol relaxations and elastic bands of a clean wall in our DFT code, with starts or steps proposed by the learned potential PET-MAD and a rough term for long-range fields (120 atoms): 2,305 s on 16 vCPUs (AMD EPYC).", "PBEsol elastic band in our DFT code, repeated with more images, with starts or steps proposed by the learned potential PET-MAD (120 atoms): 1,604 s on 16 vCPUs (AMD EPYC).", "PBEsol single points in our DFT code, with a search for lower electronic states (120 atoms): 226 s on 16 vCPUs (AMD EPYC)."]}